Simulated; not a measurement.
{"formula": "NbV2Al", "space_group": "P4/mmm", "property": "altermagnetism and spin splitting", "method": {"name": "r²SCAN", "program": "dft", "known_error": "Its classing of a given order agreed with a second analysis for all 137 antiferromagnets in our tests, so it is as sure as the calculated order and structure."}, "notes": ["The remaining notes are on the crystal's structure and ground state.", "r²SCAN can give a metal moments that are too large, or that the real one lacks, and can choose the wrong order.", "r²SCAN's large moments on V made several metals' volumes over 5% too large in our tests."], "structure": {"cell": {"a": 4.342, "c": 3.293}, "sites": [["Nb", "1a", 0, 0, 0], ["V", "2e", 0, 0.5, 0.5], ["Al", "1c", 0.5, 0.5, 0]], "relaxed_in": "r²SCAN", "starting_structure": "a calculated one from the Alexandria database"}, "values": {"is_altermagnet": false, "largest_spin_moment_within_a_sphere_μB": 1.94, "best_other_order_less_best_altermagnet_meV_per_magnetic_atom": -208}, "ground_state": {"method": "r²SCAN", "program": "dft", "energy_above_hull_meV_per_atom": 76, "magnetic_order": "antiferromagnetic"}, "notes_on_the_results": {"notes": ["In the calculated order, spins are opposed in all of the V–V pairs at 3.07 Å and in all at 3.29 Å. The real crystal's pattern can be another.", "It isn't an altermagnet, since a translation takes one spin's atoms to the other's, which makes the two spins' bands the same at every k-point. Of the orders that were searched, the best altermagnet lies 208 meV per V higher. That compares the best order of each sort on the structure and k-points of the search's rougher runs, and so leaves out what each gains by relaxing.", "The remaining notes are on the crystal's structure and ground state.", "The crystal lies 76 meV per atom above another structure of this formula, one built by analogy with a form of Mn₂NbAl, in space group Fm-3m."]}}